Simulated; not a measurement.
{"property": "segregation of a dopant, solute or vacancy to a planar fault", "host": "Cu", "host_structure": "fcc", "fault": "coherent twin boundary on (1 1 1)", "guest": "Zn on a site of Cu", "series": ["Guests on sites of Cu at the coherent twin boundary on (1 1 1) in fcc Cu"], "definition": "A segregation energy is that of the cell with the guest at a site, less that with it at the reference, 8.3 Å from the fault's middle. A negative one means that the fault binds the guest.", "method": "r²SCAN, with plane waves and PAW, in a fixed periodic cell of 192 sites, in which the faults lie 17 Å apart and the guest 8.8 Å from its images. The learned potential PET-MAD, which knows no charge, relaxed 15 starts, with the guest or its neighbours pushed off each site. r²SCAN relaxed every atom, from each ideal site, keeping each start's symmetry. The plane waves faded out smoothly about a cutoff of 450 eV, with Gaussian smearing of 0.2 eV, and energies are taken to zero width. It was relaxed on 4×4×1 k-points, and its energy is on 7×7×2. The DFT code's search for lower electronic states ran on each final structure, on the coarser mesh, and included magnetic ones. PBEsol and RPBE repeated the main sites as single points on r²SCAN's structures, at 360 and 360 eV. The structures were scaled by 0.997 for PBEsol and 1.027 for RPBE, which brings the pure host to that functional's own volume. There is no spin–orbit coupling, and no vibration or temperature. Neighbours are listed out to 3.08 Å, or to 1.22 times the nearest one's distance if that is more.", "known_errors": "No segregation energy has been checked directly. The changes that they imply in an intrinsic fault's energy missed their check against four measured alloys of Cu and Ag, with 5 to 10% of solute: all fell, as measured, but the median error was 75% (8 mJ/m²), and the three of Cu fell too far. Wider or longer cells, or denser k-meshes, moved the energies of ten substitutional solutes in nonmagnetic elemental metals by 0.005 eV (5%) on average, and at most by 0.02. Larger cells weren't tried in compounds. A search with three times the starts and no symmetry changed one of 13 cases drawn at random, none of them an interstitial, by over 0.01 eV. That was Ni in TiN, by 0.06, which can leave its site in several directions. A metal's expansion is an estimate, corrected by the finer mesh's stress and a guessed stiffness, and can differ by 0.05 Å from its relaxed structure's.", "segregation_energy_on_the_site_nearest_the_fault's_middle_eV": {"r2SCAN": -0.023, "PBEsol": -0.023, "RPBE": -0.019}, "agreement": "The methods agree on the sign. They span 0.004, or 18% of their mean size.", "sites": [{"height_ang": 0.0, "segregation_energy_eV": {"r2SCAN": -0.023, "PBEsol": -0.023, "RPBE": -0.019}, "r2SCAN": {"without_the_guest": {"stacking": "hexagonal", "neighbours_ang": "12 Cu at 2.530", "bader_charge_e": 0.0}, "neighbours_ang": "6 Cu at 2.541, 6 Cu at 2.548", "move_off_the_site_ang": 0.0, "bader_charge_e": 0.24, "segregation_on_the_coarser_mesh_eV": -0.019}}, {"height_ang": -2.07, "segregation_energy_eV": {"r2SCAN": -0.01, "PBEsol": -0.011, "RPBE": -0.008}, "r2SCAN": {"without_the_guest": {"stacking": "cubic", "neighbours_ang": "9 Cu at 2.528, 3 Cu at 2.532", "bader_charge_e": 0.0}, "neighbours_ang": "6 Cu at 2.542, 6 Cu at 2.547", "move_off_the_site_ang": 0.0, "bader_charge_e": 0.24, "segregation_on_the_coarser_mesh_eV": -0.007}}, {"height_ang": -4.13, "segregation_energy_eV": {"r2SCAN": 0.0}, "r2SCAN": {"without_the_guest": {"stacking": "cubic", "neighbours_ang": "12 Cu at 2.528", "bader_charge_e": 0.0}, "neighbours_ang": "12 Cu at 2.543", "move_off_the_site_ang": 0.0, "bader_charge_e": 0.24, "segregation_on_the_coarser_mesh_eV": -0.001}}, {"height_ang": -6.2, "segregation_energy_eV": {"r2SCAN": 0.0}, "r2SCAN": {"without_the_guest": {"stacking": "cubic", "neighbours_ang": "12 Cu at 2.528", "bader_charge_e": 0.0}, "neighbours_ang": "9 Cu at 2.542, 3 Cu at 2.546", "move_off_the_site_ang": 0.0, "bader_charge_e": 0.24, "segregation_on_the_coarser_mesh_eV": -0.002}}, {"height_ang": -8.26, "role": "the reference", "stands_at_eV": 0.0, "r2SCAN": {"without_the_guest": {"stacking": "cubic", "neighbours_ang": "12 Cu at 2.528", "bader_charge_e": 0.0}, "neighbours_ang": "6 Cu at 2.541, 6 Cu at 2.546", "move_off_the_site_ang": 0.0, "bader_charge_e": 0.24}}], "change_in_the_fault's_energy_for_each_percent_of_those_sites_mJ_per_m2": {"about": "It's an estimate for dilute guests spread at random, with no segregation. One part sums the energies on the 5 atomic planes of Cu nearest the fault, and is uncertain by about 0.7, from the reference alone. The other is from the fault's own stress, as each per cent changes the lattice by +0.055%, taken as alike along all axes.", "r2SCAN": -1.1, "its_parts": {"from_the_sites": -1.2, "from_the_lattice": 0.1}}, "relaxation_volume_at_the_reference_from_the_cell's_pressure_r2SCAN_ang3": 1.9, "clean_fault_r2SCAN": {"energy_mJ_per_m2": 24.3, "expansion_along_the_normal_ang": 0.01, "volume_for_each_site_ang3": 11.43}, "perfect_crystal_r2SCAN": {"space_group": "Fm-3m (225)", "unstrained_cell_to_which_the_indices_refer": {"a_ang": 3.576, "b_ang": 3.576, "c_ang": 3.576, "alpha": 90.0, "beta": 90.0, "gamma": 90.0}, "bulk_modulus_at_fixed_shape_and_sites_GPa": 162}, "structures_r2SCAN": {"about": "The atoms are those nearest the guest, in Å from it, with z along the fault's normal.", "cell_ang": [[7.585, -4.379, 0.0], [0.0, 8.759, 0.0], [0.0, 0.0, 33.043]], "at_a_height_of_0.0_ang": ["Zn 0.000 0.000 0.000", "Cu 1.271 2.201 0.000", "Cu 2.541 0.000 0.000", "Cu -1.271 -2.201 0.000", "Cu 1.271 -2.201 0.000", "Cu -2.541 0.000 0.000", "Cu -1.271 2.201 0.000", "Cu -1.272 0.734 -2.082", "Cu -1.272 0.734 2.082", "Cu 0.000 -1.468 -2.082", "Cu 0.000 -1.468 2.082", "Cu 1.272 0.734 -2.082", "Cu 1.272 0.734 2.082", "Cu -2.529 -1.460 -2.073", "Cu -2.529 -1.460 2.073", "Cu 2.529 -1.460 -2.073", "Cu 2.529 -1.460 2.073", "Cu 0.000 2.920 -2.073", "Cu 0.000 2.920 2.073", "Cu 3.791 2.189 0.000", "Cu 0.000 -4.378 0.000", "Cu -3.791 2.189 0.000", "Cu -2.531 2.921 -2.073", "Cu -2.531 2.921 2.073", "Cu 1.264 -3.653 -2.073", "Cu 1.264 -3.653 2.073", "Cu -1.264 -0.730 -4.140", "Cu -1.264 -0.730 4.140", "Cu 0.000 1.459 -4.140", "Cu 0.000 1.459 4.140"], "at_the_reference": ["Zn 0.000 0.000 0.000", "Cu 1.271 2.201 0.000", "Cu 2.541 0.000 0.000", "Cu -1.271 -2.201 0.000", "Cu 1.271 -2.201 0.000", "Cu -2.541 0.000 0.000", "Cu -1.271 2.201 0.000", "Cu 1.272 0.734 -2.080", "Cu -1.272 -0.734 2.080", "Cu 1.272 -0.734 2.080", "Cu 0.000 -1.468 -2.080", "Cu 0.000 1.468 2.080", "Cu -1.272 0.734 -2.080", "Cu 2.528 1.459 2.069", "Cu -2.528 -1.459 -2.069", "Cu 0.000 -2.919 2.069", "Cu 2.528 -1.459 -2.069", "Cu -2.528 1.459 2.069", "Cu 0.000 2.919 -2.069", "Cu 3.793 2.190 0.000", "Cu 0.000 4.379 0.000", "Cu 3.793 -2.190 0.000", "Cu 2.532 -2.921 2.068", "Cu 1.264 -3.653 -2.068", "Cu -1.264 3.653 2.068", "Cu -2.532 2.921 -2.068", "Cu 1.264 0.730 4.137", "Cu -1.264 -0.730 -4.137", "Cu 0.000 -1.459 4.137", "Cu 1.264 -0.730 -4.137"]}, "run_times": ["r²SCAN relaxation of the perfect crystal, in the DFT code (1 atoms): 12 s on 8 vCPUs (AMD EPYC).", "r²SCAN relaxation of a fault, with single points of it and of the perfect crystal, in the DFT code, in which at least one calculation stopped for want of memory (16 atoms): 551 s on 16 vCPUs (AMD EPYC).", "a search of a guest's sites and forms on the learned potential PET-MAD (192 atoms): 58 s on 16 vCPUs (Intel Xeon).", "r²SCAN runs of the wide cell without a guest, in the DFT code, 2 runs (192 atoms): 61 to 359 s each on 16 vCPUs (AMD EPYC).", "r²SCAN relaxation and single point of a guest at one site, in the DFT code, 5 runs (192 atoms): 1,380 to 1,668 s each on 16 vCPUs (AMD EPYC).", "PBEsol search for the perfect crystal's volume, in the DFT code (1 atoms): 4 s on 8 vCPUs (AMD EPYC).", "PBEsol single points on r²SCAN's structures, in the DFT code, 3 runs (192 atoms): 474 to 769 s each on 16 vCPUs (AMD EPYC).", "RPBE search for the perfect crystal's volume, in the DFT code (1 atoms): 6 s on 8 vCPUs (AMD EPYC).", "RPBE single points on r²SCAN's structures, in the DFT code, 3 runs (192 atoms): 387 to 829 s each on 16 vCPUs (AMD EPYC)."]}